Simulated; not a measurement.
{"formula": "YAg5Zn2", "space_group": "Immm", "property": "relaxed structure and formation energy", "method": {"name": "r²SCAN", "program": "dft", "known_error": "On alloys and other crystals with few anions or none in our tests, it missed measured formation enthalpies by 0.05 eV per atom and volumes by 1.5% on average. Its competing phases and elements may have used any of our builds. Put on one zero, their energies agreed within 0.13 meV per atom in nine of ten, but about one magnetic run in fifty ended in another state."}, "notes": ["A learned potential took the relaxation's first steps, and DFT finished it. No distortion of lower symmetry was looked for, except any that an order of spins or orbitals brings, so the crystal may be unstable against one.", "The hull is built from a list of measured and predicted phases of these elements, in the same method. Most of those were relaxed by a learned potential and then loosely by DFT, which in a few left the potential's cell as it was.", "In our tests the cohesive energies of 22 transition metals missed by 0.4 eV per atom on average, and a compound carries its elements' errors in proportion.", "The states at the Fermi level are averaged over about 0.1 eV.", "A label such as Ag1 counts that element's sites, in the structure's order.", "The formation energy is relative to hcp Y (ferromagnetic in r²SCAN, unlike the real metal; the moments lower that metal by about 40 meV per Y atom), fcc Ag and hcp Zn.", "Our list of phases has no other structure of this formula, so none was compared."], "values": {"formation_energy_eV_per_atom": -0.117, "energy_above_hull_meV_per_atom": 81, "cohesive_energy_eV_per_atom": 2.79, "band_gap_eV": 0.0, "states_at_fermi_level_per_eV_per_atom": 0.36, "unenhanced_sommerfeld_coefficient_mJ_per_K2_per_mol_of_atoms": 0.86, "density_g_per_cm3": 8.42, "volume_Å3_per_atom": 18.71, "magnetic_order": "none", "dimensions_of_bonding": 3, "is_polar": false, "nearest_neighbours_Å": {"Ag–Zn": 2.56, "Y–Zn": 3.05}, "neighbours": {"Y": "4 Zn at 3.05 Å and 8 Ag at 3.36 Å", "Ag1": "2 Zn at 2.65 Å and 8 Ag at 2.84 Å", "Ag2": "3 Zn (1 at 2.56 and 2 at 2.73 Å), 6 Ag at 2.84 to 3.08 Å and 2 Y at 3.36 Å", "Zn": "7 Ag (2 at 2.56, 1 at 2.65 and 4 at 2.73 Å) and 2 Y at 3.05 Å"}, "shortest_distances_of_other_pairs_Å": {"Y–Y": 3.79, "Zn–Zn": 3.79}, "lowest_mixture_of_other_formulas": [{"formula": "Y2Ag4Zn3", "space_group": "Fmmm", "share_of_atoms": 0.516, "formation_energy_eV_per_atom": -0.333, "structure_is_from": "Alexandria"}, {"formula": "Ag", "share_of_atoms": 0.385}, {"formula": "Y2Ag2Zn15", "space_group": "R-3m", "share_of_atoms": 0.099, "formation_energy_eV_per_atom": -0.268, "structure_is_from": "Alexandria"}], "energy_above_that_mixture_meV_per_atom": 81}, "structure": {"cell": {"a": 3.794, "b": 7.827, "c": 10.083}, "sites": [["Y", "2a", 0, 0, 0], ["Ag", "2d", 0.5, 0, 0.5], ["Ag", "8l", 0, 0.1968, 0.3574], ["Zn", "4j", 0.5, 0, 0.2372]], "relaxed_in": "r²SCAN", "before_relaxation": {"source": "a calculated one from the Alexandria database", "space_group": "Immm", "cell": {"a": 3.543, "b": 8.209, "c": 10.517}, "sites": [["Y", "2a", 0, 0, 0], ["Ag", "2d", 0.5, 0, 0.5], ["Ag", "8l", 0, 0.2109, 0.362], ["Zn", "4j", 0.5, 0, 0.2419]]}}, "notes_on_the_results": {"notes": ["No lower state came from starting with parallel or opposed spins."]}, "run_times": {"relaxation_and_ground_state": ["The learned potential PET-MAD, first guess at the structure, which DFT may not use (8 atoms): 15 s on 4 vCPUs (AMD EPYC).", "r²SCAN single point, 7 runs (8 atoms): from 10 s (288 k-points, light settings) to 16 s (288 k-points, spin-polarised, light settings) on 4 vCPUs, summing to 94 s.", "r²SCAN single point, 3 runs (16 atoms, spin-polarised, light settings): from 15 s (144 k-points) to 19 s (160 k-points) on 16 vCPUs (AMD EPYC), summing to 49 s.", "r²SCAN relaxation, 2 runs (8 atoms): 10 s (288 k-points, 6 steps) and 13 s (576 k-points, 8 steps) on 16 vCPUs (AMD EPYC).", "r²SCAN single point with band energies (8 atoms, 288 k-points, bands at 286 k-points): 12 s on 16 vCPUs (AMD EPYC).", "Together these used 30 vCPU-minutes."]}}